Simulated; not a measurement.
{"formula": "BaCa2MgSi2O8", "space_group": "P-3", "property": "point defect", "of": {"defect": "K on Ba's site"}, "method": {"name": "HSE06 supercell at one k-point, with the atoms held where r²SCAN left them after a search in PBEsol, and corrected for its size", "program": "VASP 6.6.1, with our DFT code for the band gap and the permittivities, and pydefect 0.10.1 for the correction", "known_error": "Only two deep acceptors' levels were checked, which were 0.06 and 0.13 eV deeper than measured; it binds localised holes less deeply than our study in r²SCAN, by up to 2 eV in the widest gaps."}, "notes": ["Charges from +1 to −1 were calculated, in a supercell of 112 atoms whose images lie 10.9 Å apart. There, at one mean-value k-point, away from Γ, VASP relaxed twelve defect structures with PBEsol, and then, with r²SCAN, the best at each charge that the defect held. A relaxation stops, often at its first step in the second functional, once it is predicted to gain under 4 meV more in the first or 8 meV in the second, and that gain is counted. One that runs out of steps may have up to 50 meV left. The size correction (after Kumagai and Oba) uses a static permittivity of 10.2 to 13.8 by axis.", "Only the nearest neighbours are listed, so longer bonds may be left out.", "The remaining notes are on the crystal's structure and ground state.", "The gap in r²SCAN is typically 20 to 30% too narrow, by our tests."], "caution": "Some of these results are doubtful; see the notes after them.", "structure": {"cell": {"a": 5.425, "c": 6.8}, "sites": [["Ba", "1a", 0, 0, 0], ["Ca", "2d", "1/3", "2/3", 0.3407], ["Mg", "1b", 0, 0, 0.5], ["Si", "2d", "1/3", "2/3", 0.7727], ["O", "2d", "1/3", "2/3", 0.0085], ["O", "6g", 0.1163, 0.3544, 0.6752]], "relaxed_in": "r²SCAN", "starting_structure": "a measured one from the Crystallography Open Database"}, "values": {"host_band_gap_eV": 6.93, "stable_charges": [0, -1], "further_charges_may_be_stable": true, "transition_levels": [{"charges": "0/-1", "above_valence_band_eV": 0.79, "below_conduction_band_eV": 6.15}]}, "ground_state": {"method": "r²SCAN", "program": "our DFT code", "energy_above_hull_meV_per_atom": 0, "magnetic_order": "none"}, "notes_on_the_results": {"notes": ["VASP then ran HSE06 on two of the defect's structures and on the perfect cell, with the atoms held. Those are the states that were stable in r²SCAN or might become so, and the hybrid hasn't tested any other charge. The valence-band top is the perfect cell's highest level, moved by r²SCAN's step from its k-point to the true top, and the gap of 6.9 eV is HSE06's by our DFT code.", "As the Fermi level rises through the gap, the defect's charge goes from 0 to −1. (0/−1) lies 0.79 eV above the valence-band top and 6.15 eV below the conduction-band bottom. No positive state was found to be stable in the gap (but no starting structure put a second hole into the first one's distortion).", "Counting from the valence-band top, the study from r²SCAN's energies, in the same gap, has (0/−1) at 1.43 eV. That study's energy at a charge of 0 isn't plain r²SCAN's, whose self-interaction tends to spread a carrier. The trapped hole's energy is taken from its orbital, as calculated in the same structure without that carrier.", "At a charge of −1, it has 12 O at 2.82 to 3.22 Å and 2 Mg at 3.35 Å, where Ba had 12 O at 2.79 to 3.13 Å and 2 Mg at 3.40 Å. At a charge of 0, with one unpaired electron and 89% of the atoms' spin on two O, it has 11 O at 2.76 to 3.28 Å and 2 Mg at 3.33 Å, where Ba had 12 O at 2.79 to 3.13 Å and 2 Mg at 3.40 Å (of which 1 O is now 3.56 Å away).", "With self-interaction taken out, the study in r²SCAN traps a hole 1.43 eV from the valence-band top, at a charge of 0. Methods can differ by half an eV or more on such a carrier, even on one structure.", "HSE06 often makes so wide a gap too narrow, by a few tenths of an eV or, in the widest, by over 2 eV, so levels may lie further from one edge or both than is given, and one just inside the true gap may be missed.", "The remaining notes are on the crystal's structure and ground state.", "Learned potentials relaxed some other structures of this formula and put them higher, and DFT didn't calculate them, so one may still be lower."]}, "run_times": {"this_property": ["Our DFT code, r²SCAN single point (14 atoms, 72 k-points): 8 s on 4 vCPUs (AMD EPYC).", "Our DFT code, HSE06 single point with band energies (14 atoms, 36 k-points, bands at 1 k-point): 34 s on 16 vCPUs (AMD EPYC).", "Our DFT code, r²SCAN single point with band energies (14 atoms, 135 k-points, bands at 4 k-points): 8 s on 4 vCPUs (AMD EPYC).", "Our DFT code, r²SCAN DFPT Γ-point phonons, permittivity and Born charges with their ground state (14 atoms, 72 k-points, further k-points of its own for the field's response): 18 s on 16 vCPUs (AMD EPYC).", "pydefect, finite-size charge corrections, 18 runs: 2 to 4 s each on 4 vCPUs, summing to 52 s.", "Its runs, timed or not, include those on the perfect crystal, and the semilocal search for the defect's structures."]}}